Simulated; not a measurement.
{"formula": "AlSb", "space_group": "F-43m", "property": "Pockels effect", "method": {"name": "r²SCAN perturbation theory for χ⁽²⁾, the Raman tensors and the Born charges, and r²SCAN+rVV10 finite displacements for the vibrations at Γ, in a clamped cell at 0 K and at low optical frequency", "program": "The DFT code, with our own scripts for combining those by Veithen, Gonze and Ghosez's formula", "known_error": "In our tests on three crystals whose gaps in r²SCAN are under 1.5 eV, CdSe's r was 0.9 times the measured one, GaAs's 1.4 times, and CuCl's had the wrong sign."}, "notes": ["r is in Voigt's notation, with x, y and z along a, b and c. Symmetry gives the entries that aren't listed, and all change sign in the inverted crystal.", "Each largest value is over all polarisations of the light and directions of the field. The field's sense, which isn't given, is the one that makes r positive, and its parts' signs follow that.", "A field E changes the refractive index n by −n³rE/2.", "A direction in square brackets is a lattice vector's.", "The values leave out spin–orbit coupling.", "The remaining notes are on the crystal's structure and ground state.", "The gap in r²SCAN+rVV10 is typically 20 to 30% too narrow, by our tests.", "With spin–orbit coupling a gap in r²SCAN+rVV10 is usually too narrow, so it needn't be nearer the real one than the gap without."], "values": {"largest_r_pm_per_V": 2.14, "largest_n3r_pm_per_V": 69.1, "largest_n3r_over_the_permittivity_along_the_field_pm_per_V": 6.04, "of_the_largest_r": {"light_polarised": "along [111]", "field": "along [111]", "electrons_part_pm_per_V": 2.83, "ions_part_pm_per_V": -0.69, "clamped_permittivity_along_the_field": 11.4, "vibrations_that_give_most": [{"frequency_cm-1": 317, "part_pm_per_V": -0.69, "kinetic_energy": "82% on Al and 18% on Sb"}]}, "r_pm_per_V": {"r41": -1.85}, "electrons_parts_pm_per_V": {"r41": -2.45}, "ions_parts_pm_per_V": {"r41": 0.6}, "refractive_index": 3.186}, "measured": ["Measured: refractive index 3.2 (cubic, at 5000 nm).", "Measured: refractive index 3.4 (zincblende, 300 K).", "Measured: refractive index 3.18."], "structure": {"cell": {"a": 6.159}, "sites": [["Al", "4a", 0, 0, 0], ["Sb", "4c", 0.25, 0.25, 0.25]], "relaxed_in": "r²SCAN+rVV10", "starting_structure": "a measured one from the Crystallography Open Database"}, "ground_state": {"method": "r²SCAN+rVV10", "program": "dft", "energy_above_hull_meV_per_atom": 0, "magnetic_order": "none"}, "notes_on_the_results": {"notes": ["The electrons' response keeps r²SCAN's own gap, which is about 1.5 eV on its k-mesh, though a mesh can miss the band edges. The cell is clamped, as above its acoustic resonances, so the part that a piezoelectric strain adds is left out.", "The product n³r is largest for about the same light and field as r.", "The ratio of n³r to the clamped permittivity along the field is largest for about the same light and field as r."]}, "run_times": {"this_property": ["r²SCAN DFPT Raman tensors and χ⁽²⁾ with their ground state (2 atoms, 6×6×6 k-mesh, 8×8×8 k-mesh for the field's response in a reduced basis): 59 s on 16 vCPUs (Intel Xeon).", "r²SCAN+rVV10 finite-difference Γ-point phonons with their ground state (2 atoms, 6×6×6 k-mesh): 12 s on 4 vCPUs (Intel Xeon).", "r²SCAN DFPT permittivity and Born charges with their ground state (2 atoms, 6×6×6 k-mesh, 8×8×8 k-mesh for the field's response in a reduced basis): 19 s on 4 vCPUs (Intel Xeon).", "Together these used 18 vCPU-minutes."]}}